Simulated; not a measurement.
{"formula": "RbKZrBr6", "space_group": "P-31c", "property": "band gap", "method": {"name": "HSE06, without phonons or spin–orbit coupling, but for the values that name the coupling", "program": "dft"}, "structure": {"cell": {"a": 7.911, "c": 12.642}, "sites": [["Rb", "2b", 0, 0, 0], ["K", "2c", "1/3", "2/3", 0.25], ["Zr", "2d", "2/3", "1/3", 0.25], ["Br", "12i", 0.0583, 0.3992, 0.6291]], "relaxed_in": "r²SCAN+rVV10", "starting_structure": "a calculated one from the Alexandria database"}, "values": {"band_gap_eV": 4.06, "gap_type": "direct", "valence_top_at": "Γ", "conduction_bottom_at": "Γ", "least_direct_gap_eV": 4.06, "band_gap_with_spin_orbit_eV": 3.97}, "ground_state": {"method": "r²SCAN+rVV10", "program": "dft", "energy_above_hull_meV_per_atom": 67, "band_gap_eV": 3.29, "magnetic_order": "none"}, "notes_on_the_results": {"notes": ["The gap with spin–orbit coupling is HSE06's, less the 0.09 eV that the coupling takes from the gap in r²SCAN on this structure."], "on_the_method": {"known_error": "In our tests on ten ionic halides to which it gave 4 to 6 eV, HSE06 was 1.1 to 2.6 eV narrower than the measured band gap."}}, "run_times": {"this_property": ["HSE06 single point with band energies (18 atoms, 12 k-points, bands at 5 k-points): 36 s on 16 vCPUs (Intel Xeon).", "r²SCAN single point, 2 runs (18 atoms): 7 s (18 k-points) and 10 s (75 k-points) on 4 vCPUs (AMD EPYC).", "r²SCAN single point with band energies, 2 runs (18 atoms, 18 k-points): 15 s (bands at 32 k-points) and 15 s (bands at 25 k-points) on 16 vCPUs (Intel Xeon).", "r²SCAN+SOC single point with band energies (18 atoms, 18 k-points, with a search for the band edges over many further k-points): 15 s on 16 vCPUs (Intel Xeon).", "Together these used 23 vCPU-minutes.", "Of these, the runs added for a study of the band edges with spin–orbit coupling (methods run: r²SCAN, r²SCAN+SOC) used 13 vCPU-minutes.", "A calculation may also rest on runs that weren't added for it."]}}